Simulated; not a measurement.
{"formula": "RbYbHfF7", "space_group": "Cmcm", "property": "band gap", "method": {"name": "HSE06, without phonons or spin–orbit coupling, but for the values that name the coupling", "program": "dft", "known_error": "In our tests on two compounds of divalent ytterbium, HSE06's gap without spin–orbit coupling was 0.3 and 0.85 eV narrower than the measured one."}, "notes": ["The change that spin–orbit coupling makes to the gap is from HSE06 made self-consistent with it.", "HSE06 puts ytterbium's filled 4f levels too high, so a gap that starts from them is too narrow, and far too narrow with the coupling.", "Coordinates of k are in the reciprocal axes of the conventional cell.", "The remaining notes are on the crystal's structure and ground state.", "r²SCAN binds trivalent Yb too weakly, by about 0.6 eV for each Yb atom beyond its usual error, and divalent YbCl₂ by 0.4, in our tests against measurement."], "caution": "The crystal's structure or ground state is in some doubt; see the notes after the results.", "values": {"band_gap_eV": 2.03, "gap_type": "direct", "valence_top_at": "Γ", "conduction_bottom_at": "Γ", "least_direct_gap_eV": 2.03, "band_gap_with_spin_orbit_eV": 1.41, "least_direct_gap_with_spin_orbit_eV": 1.41}, "structure": {"cell": {"a": 6.958, "b": 11.151, "c": 8.57}, "sites": [["Rb", "4a", 0, 0, 0], ["Yb", "4c", 0, 0.3131, 0.25], ["Hf", "4c", 0, 0.6995, 0.25], ["F", "4c", 0, 0.5166, 0.25], ["F", "8f", 0, 0.2892, 0.5152], ["F", "8g", 0.1734, 0.8536, 0.25], ["F", "8g", 0.2114, 0.1467, 0.25]], "relaxed_in": "r²SCAN", "starting_structure": "a guess, made by putting other elements into another crystal's structure, and relaxing or resizing it with learned potentials"}, "ground_state": {"method": "r²SCAN", "program": "dft", "energy_above_hull_meV_per_atom": 2, "band_gap_eV": 0.0, "band_gap_with_spin_orbit_eV": 0.0, "magnetic_order": "none"}, "notes_on_the_results": {"notes": ["The valence bands are as high at the zone-boundary point k = (0, 1, 0), to within 0.01 eV.", "The structure was relaxed as a metal's, since r²SCAN leaves it no gap.", "The remaining notes are on the crystal's structure and ground state.", "r²SCAN puts ytterbium's filled 4f states too high, which often closes a gap. In that functional the crystal's electrons nearly fill whole bands, so the real one may well be a semiconductor.", "Spin–orbit coupling takes the ground state's density of states at the Fermi level from 0.10 to 0.36 per eV per atom."]}, "run_times": {"this_property": ["HSE06 single point with band energies, 3 runs (20 atoms, bands at 5 k-points): from 3.5 min (36 k-points) to 5.0 min (16 k-points) on 16 vCPUs (Intel Xeon), summing to 13 min.", "HSE06+SOC single point (20 atoms, 36 k-points): 14 min on 32 vCPUs (Intel Xeon).", "Together these used 11 vCPU-hours."]}}